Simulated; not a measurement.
{"formula": "BaMg2S3", "space_group": "Immm", "property": "infrared spectrum", "method": {"name": "r²SCAN, from the harmonic vibrations at Γ and the Born charges", "program": "dft", "known_error": "In our tests of r²SCAN on 200 measured infrared and Raman lines of 41 crystals, half of the frequencies were within 1.6% and nine in ten within 7%, soft ones worst, but no intensity was compared with a measurement."}, "notes": ["By symmetry, the optical modes are 2Ag + 2B2g + 2B3g, seen in Raman spectra alone; and 3B1u + 3B2u + 3B3u, seen in infrared spectra alone.", "Only a few kinds of bond are examined in naming a mode's motion, so it may also stretch others.", "The lines are at their harmonic, transverse frequencies. Stability away from Γ wasn't calculated. Intensities are areas, averaged over directions and for a mole of the formula as it's written. A relative one has the largest as 100, and is null where symmetry forbids the line. Brackets give the direction of the field that is absorbed. Only the main shares of the kinetic energy are given.", "The remaining notes are on the crystal's structure and ground state.", "The gap in r²SCAN is typically 20 to 30% too narrow, by our tests."], "caution": "Some of these results are doubtful; see the notes after them.", "structure": {"cell": {"a": 4.102, "b": 5.214, "c": 12.988}, "sites": [["Ba", "2a", 0, 0, 0], ["Mg", "4i", 0, 0, 0.3098], ["S", "2c", 0.5, 0.5, 0], ["S", "4j", 0.5, 0, 0.1996]], "relaxed_in": "r²SCAN", "starting_structure": "a calculated one from the Alexandria database"}, "values": {"infrared_active_lines": 9, "strongest_line_cm-1": 291, "its_intensity_km_per_mol": 615, "total_intensity_km_per_mol": 2720, "highest_polar_longitudinal_frequency_cm-1": 418, "lines": [{"frequency_cm-1": 75, "symmetry": "B3u (∥ a)", "relative_intensity": 3, "raman_active": false, "kinetic_energy": "S 44%, Ba 32%, Mg 24%"}, {"frequency_cm-1": 85, "symmetry": "B2u (∥ b)", "relative_intensity": 12, "raman_active": false, "kinetic_energy": "Ba 50%, S 32%, Mg 18%"}, {"frequency_cm-1": 102, "symmetry": "B3u (∥ a)", "relative_intensity": 23, "raman_active": false, "kinetic_energy": "S 81%, Ba 19%"}, {"frequency_cm-1": 112, "symmetry": "B1u (∥ c)", "relative_intensity": 24, "raman_active": false, "kinetic_energy": "Ba 51%, S 37%"}, {"frequency_cm-1": 165, "symmetry": "B2u (∥ b)", "relative_intensity": 72, "raman_active": false, "kinetic_energy": "S 79%, Mg 20%"}, {"frequency_cm-1": 166, "symmetry": "B2g", "relative_intensity": null, "raman_active": true, "kinetic_energy": "Mg 56%, S 44%"}, {"frequency_cm-1": 172, "symmetry": "B3g", "relative_intensity": null, "raman_active": true, "kinetic_energy": "Mg 85%"}, {"frequency_cm-1": 215, "symmetry": "Ag", "relative_intensity": null, "raman_active": true, "kinetic_energy": "S 93%"}, {"frequency_cm-1": 229, "symmetry": "B2u (∥ b)", "relative_intensity": 88, "raman_active": false, "kinetic_energy": "S 55%, Mg 45%", "motion": "stretches Mg–S"}, {"frequency_cm-1": 273, "symmetry": "B1u (∥ c)", "relative_intensity": 25, "raman_active": false, "kinetic_energy": "S 77%, Mg 23%"}, {"frequency_cm-1": 291, "symmetry": "B3u (∥ a)", "relative_intensity": 100, "raman_active": false, "kinetic_energy": "Mg 59%, S 41%", "motion": "stretches Mg–S"}, {"frequency_cm-1": 299, "symmetry": "B3g", "relative_intensity": null, "raman_active": true, "kinetic_energy": "S 85%", "motion": "stretches Mg–S"}, {"frequency_cm-1": 303, "symmetry": "B2g", "relative_intensity": null, "raman_active": true, "kinetic_energy": "S 56%, Mg 44%", "motion": "stretches Mg–S"}, {"frequency_cm-1": 310, "symmetry": "Ag", "relative_intensity": null, "raman_active": true, "kinetic_energy": "Mg 93%", "motion": "stretches Mg–S"}, {"frequency_cm-1": 342, "symmetry": "B1u (∥ c)", "relative_intensity": 95, "raman_active": false, "kinetic_energy": "S 52%, Mg 48%", "motion": "stretches Mg–S"}]}, "ground_state": {"method": "r²SCAN", "program": "dft", "energy_above_hull_meV_per_atom": 23, "magnetic_order": "none"}, "notes_on_the_results": {"notes": ["The second strongest line, at 342 cm⁻¹, is 95% as strong as the strongest, so a small error could make them change places.", "The Born charges, as means over directions and each element's atoms, are 2.82 for Ba, 2.08 for Mg and −2.33 for S."]}, "run_times": {"this_property": ["r²SCAN DFPT Γ-point phonons, permittivity and Born charges with their ground state (6 atoms, 135 k-points, further k-points of its own for the field's response): 16 s on 16 vCPUs (AMD EPYC)."]}}